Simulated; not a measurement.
{"material": "amorphous SiO₂/largely crystalline HfO₂ with an oxide layer of 75% Th and 25% Ge", "family": "dipole layers between amorphous silica and largely crystalline hafnia", "design": {"dopant": "Ge", "codopant": "Th", "share": 75}, "added_cations_1e14_per_cm2": {"Ge": 1.81, "Th": 5.44}, "method": "Learned potentials made this structure. NEP89 quenched the two films, and PET-MAD relaxed them, and then, with every mass set to 25 u, melted the middle of the stack at 5000 K, held it at 3200 K for 4.5 ps, cooled it to 1400 K in 9 ps and then to 100 K, and relaxed it. r²SCAN at 500 eV (PAW, Γ point, dipole correction) then relaxed it for up to 12 steps, towards 0.12 eV/Å. Atoms tagged 0 stayed where the potentials put them, and those tagged 2 moved as one body. The undoped stacks' and crystalline oxides' values were calculated beforehand in the DFT code, with the same PAW files. A threshold shift is the vacuum step of a blank, which is the same stack with a layer of HfO₂, less this stack's.", "check_against_measurements": "This method missed its check: for six elements, differences between mean shifts were 0.32 V off, where 0.25 was allowed and predicting no change gives 0.44. That supports a large change's direction, and not its size. The other quantities are unchecked. No measured shift was compared for Ge. No measured shift was compared for Th.", "limits": "There is no silicon channel, gate metal or fixed charge, and the layer was put at the interface by hand. The potentials have no explicit long-range electrostatics. PET-MAD's energies favour large dipoles more than r²SCAN's do, so it probably exaggerates differences between layers. The slab's free faces can set its gap. The melt's height is fixed by an assumed volume for each oxide, which the added thickness mostly repeats.", "note": "This is one small glass. Its step scatters from glass to glass by 0.6 to 1.2 V, depending on the layer, so only the mean of many is a prediction. A state's shares are as the DFT code divides it among the atoms, and another division would give other shares.", "zero_of_the_shifts": "The blank only adds HfO₂ to HfO₂, which should shift nothing, yet its vacuum step lies 0.26 ± 0.05 V from that of the stack with no layer, for an unknown cause. So the zero of these shifts is unsure by about that much, and those from the blank were mostly more negative than the measured ones.", "threshold_shift_of_all_cells_V": {"mean": -0.305, "standard_error": 0.062, "cells": 126, "mean_from_the_stack_with_no_layer": -0.036}, "r2SCAN": {"vacuum_step_hafnia_less_silica_eV": -1.137, "slab_gap_eV": 3.541, "highest_filled_state_shares": {"Si": 0.0, "O": 0.94, "Hf": 0.06, "Th": 0.0, "Ge": 0.0}, "lowest_empty_state_shares": {"Si": 0.0, "O": 0.41, "Hf": 0.57, "Th": 0.01, "Ge": 0.0}, "threshold_shift_V": -0.023, "largest_force_left_eV_per_angstrom": 0.113, "dopants": {"Ge": {"effective_coordination_number": 4.38, "oxygen_bond_angstrom": 1.779, "share_of_its_oxygens_on_Si": 0.22, "share_of_its_oxygens_on_Hf": 0.67}, "Th": {"effective_coordination_number": 5.84, "oxygen_bond_angstrom": 2.342, "share_of_its_oxygens_on_Si": 0.44, "share_of_its_oxygens_on_Hf": 0.62}}, "Si_O_Si_bridges": 40, "oxygens_on_one_Si": 16, "O_O_bonds": 0}, "structure_from_the_learned_potentials": {"cell_angstrom": [10.5, 10.5, 30.0], "elements": "Si Si O O Si O Si O Si Si O O O O O O Si O O Si O O Si O O O O O Si O O O O Si O O Si Si O O Si O Si Si O O Si Si O O O O O O Si O O O O O O O Si O O Si O Si Si O O Si O O O O O O Hf O Hf O O O Hf O O O O O O O Hf O O Hf O O O Hf O Hf Hf Hf Hf O Hf O Hf Hf O Hf O O O O O Hf O O Hf Hf O O Hf Hf O O O O O O O O O Hf Hf O O O Hf O Hf Hf Th O O O O O Th O O Ge Th O Ge O O O O O Th O Th Th O O", "tags": "010100001110000111011110010011111110011000011100010101100011100111101110222111122111211111221222111121221221211221212112212121111211122211211112111111111111111111111111", "positions_angstrom": [[4.026, 0.804, 6.169], [8.16, 3.293, 12.091], [7.85, 9.579, 5.323], [8.81, 4.75, 11.96], [6.425, 9.243, 6.081], [7.815, 1.216, 8.537], [9.622, 6.257, 5.998], [5.628, 2.714, 8.817], [2.595, 7.807, 9.232], [1.724, 3.236, 10.214], [10.118, 6.513, 13.394], [0.784, 2.546, 5.478], [5.471, 4.987, 5.53], [0.204, 5.222, 5.298], [9.85, 6.064, 7.617], [4.13, 7.337, 8.638], [6.775, 1.875, 9.648], [2.145, 9.41, 8.987], [6.724, 6.075, 7.59], [5.629, 6.585, 8.841], [0.484, 4.256, 9.782], [2.885, 1.527, 15.554], [3.461, 8.124, 17.112], [9.876, 7.841, 5.652], [8.093, 5.905, 5.489], [1.859, 9.201, 13.056], [2.8, 4.302, 5.418], [1.184, 4.244, 7.491], [8.759, 6.232, 12.593], [6.13, 0.707, 10.589], [1.518, 6.592, 8.837], [3.242, 3.755, 9.997], [9.385, 2.29, 12.553], [4.598, 3.961, 9.12], [5.389, 5.227, 9.728], [3.598, 0.368, 7.703], [8.024, 10.09, 8.447], [3.023, 8.729, 12.096], [6.502, 7.527, 9.792], [4.524, 2.376, 6.013], [1.084, 0.961, 5.782], [5.212, 10.276, 5.697], [9.383, 9.387, 5.893], [7.545, 8.236, 10.776], [5.052, 8.158, 16.679], [4.954, 6.141, 14.725], [1.238, 4.073, 5.879], [2.177, 0.593, 8.491], [4.113, 4.438, 7.67], [5.967, 0.253, 13.392], [6.049, 7.687, 5.682], [2.648, 7.769, 10.863], [2.629, 0.649, 5.301], [8.228, 9.438, 9.916], [5.218, 0.512, 11.938], [6.734, 9.429, 7.683], [9.28, 9.691, 7.498], [1.032, 0.646, 7.369], [7.589, 2.857, 10.649], [1.391, 3.161, 11.794], [3.953, 7.724, 13.059], [10.432, 10.447, 5.2], [4.257, 4.004, 6.113], [6.794, 8.661, 12.134], [7.094, 3.249, 13.308], [0.415, 2.566, 12.994], [1.813, 1.712, 9.588], [0.467, 5.274, 8.511], [0.284, 6.75, 14.853], [4.12, 9.842, 11.666], [1.289, 1.246, 13.284], [6.55, 6.152, 5.996], [5.514, 9.823, 23.988], [7.98, 8.404, 22.645], [2.964, 9.947, 24.101], [2.219, 6.851, 20.244], [2.616, 1.342, 18.986], [0.371, 1.311, 22.151], [0.589, 0.771, 18.959], [10.487, 9.975, 24.144], [9.816, 1.4, 23.791], [9.888, 9.488, 19.647], [5.553, 7.84, 21.87], [7.878, 3.378, 15.874], [9.583, 4.738, 23.658], [6.998, 2.768, 20.788], [5.462, 0.691, 18.924], [6.087, 8.4, 19.308], [6.814, 5.549, 16.545], [0.173, 4.861, 21.856], [3.076, 6.604, 24.029], [8.004, 4.552, 22.474], [4.091, 1.05, 20.347], [0.58, 3.063, 23.938], [8.449, 6.43, 24.119], [6.736, 10.008, 22.418], [2.875, 4.05, 17.24], [3.37, 4.826, 12.962], [5.475, 4.958, 21.991], [9.559, 5.201, 19.899], [5.544, 1.348, 22.182], [4.37, 7.969, 20.217], [4.219, 8.286, 23.54], [1.909, 3.059, 22.412], [6.264, 9.53, 17.593], [2.732, 8.314, 22.125], [1.62, 10.01, 22.495], [7.95, 0.429, 17.571], [4.271, 1.1, 23.792], [7.651, 1.462, 19.444], [8.286, 6.639, 20.963], [9.641, 8.079, 23.696], [0.389, 6.49, 24.0], [4.511, 9.838, 21.158], [2.809, 4.852, 22.184], [10.372, 8.264, 15.329], [5.797, 1.79, 24.8], [5.873, 4.277, 20.11], [0.291, 8.211, 22.117], [8.666, 3.01, 24.5], [6.945, 6.378, 22.602], [8.273, 8.32, 19.841], [8.055, 0.92, 23.07], [4.138, 3.259, 19.796], [4.338, 4.987, 23.694], [6.484, 4.691, 14.796], [7.522, 10.222, 20.512], [1.678, 9.946, 20.41], [4.634, 5.965, 19.577], [3.495, 3.064, 23.863], [0.65, 9.569, 17.575], [10.258, 5.722, 15.951], [8.038, 8.322, 17.834], [5.568, 6.816, 23.976], [2.749, 1.196, 22.271], [1.702, 6.514, 22.431], [9.241, 9.405, 16.641], [10.073, 6.968, 19.211], [6.027, 4.343, 24.48], [0.985, 4.541, 19.22], [2.831, 5.237, 18.9], [2.822, 8.909, 15.88], [1.112, 8.338, 19.268], [6.856, 2.857, 23.56], [0.575, 3.788, 16.664], [8.698, 7.222, 11.314], [7.362, 9.274, 15.582], [3.345, 8.879, 18.59], [6.476, 3.056, 18.18], [7.452, 6.298, 13.622], [1.366, 10.276, 14.995], [9.564, 1.837, 19.627], [7.47, 5.172, 19.2], [3.398, 6.246, 13.889], [6.036, 8.28, 14.137], [9.447, 0.363, 15.235], [7.599, 4.335, 17.524], [1.907, 6.525, 14.709], [4.401, 1.89, 12.094], [0.725, 3.487, 14.284], [5.121, 3.23, 15.203], [5.558, 0.558, 16.31], [7.336, 1.287, 15.084], [2.619, 6.772, 17.549], [3.294, 2.767, 13.692], [4.269, 2.2, 17.263], [9.281, 4.152, 18.066], [0.507, 1.679, 17.187]]}, "structure_after_r2SCAN": {"cell_angstrom": [10.5, 10.5, 30.0], "elements": "Si Si O O Si O Si O Si Si O O O O O O Si O O Si O O Si O O O O O Si O O O O Si O O Si Si O O Si O Si Si O O Si Si O O O O O O Si O O O O O O O Si O O Si O Si Si O O Si O O O O O O Hf O Hf O O O Hf O O O O O O O Hf O O Hf O O O Hf O Hf Hf Hf Hf O Hf O Hf Hf O Hf O O O O O Hf O O Hf Hf O O Hf Hf O O O O O O O O O Hf Hf O O O Hf O Hf Hf Th O O O O O Th O O Ge Th O Ge O O O O O Th O Th Th O O", "tags": "010100001110000111011110010011111110011000011100010101100011100111101110222111122111211111221222111121221221211221212112212121111211122211211112111111111111111111111111", "positions_angstrom": [[4.026, 0.804, 6.169], [8.283, 3.274, 12.038], [7.85, 9.579, 5.323], [9.01, 4.696, 11.963], [6.425, 9.243, 6.081], [7.815, 1.216, 8.537], [9.622, 6.257, 5.998], [5.628, 2.714, 8.817], [2.613, 7.8, 9.2], [1.731, 3.251, 10.188], [10.235, 6.61, 13.278], [0.784, 2.546, 5.478], [5.471, 4.987, 5.53], [0.204, 5.222, 5.298], [9.85, 6.064, 7.617], [4.138, 7.333, 8.577], [6.807, 1.9, 9.634], [2.147, 9.407, 8.982], [6.724, 6.075, 7.59], [5.629, 6.591, 8.831], [0.475, 4.254, 9.773], [3.12, 1.524, 15.402], [3.733, 8.133, 16.984], [9.876, 7.841, 5.652], [8.093, 5.905, 5.489], [1.996, 9.18, 13.004], [2.8, 4.302, 5.418], [1.184, 4.244, 7.491], [8.882, 6.213, 12.508], [6.246, 0.692, 10.562], [1.528, 6.585, 8.824], [3.243, 3.769, 9.978], [9.462, 2.218, 12.543], [4.605, 3.969, 9.119], [5.395, 5.235, 9.724], [3.598, 0.368, 7.703], [8.024, 10.09, 8.447], [3.148, 8.722, 12.026], [6.488, 7.545, 9.78], [4.524, 2.376, 6.013], [1.084, 0.961, 5.782], [5.212, 10.276, 5.697], [9.383, 9.387, 5.893], [7.604, 8.195, 10.729], [5.337, 8.19, 16.589], [5.066, 6.138, 14.66], [1.238, 4.073, 5.879], [2.177, 0.593, 8.491], [4.113, 4.438, 7.67], [6.044, 0.251, 13.328], [6.049, 7.687, 5.682], [2.74, 7.741, 10.822], [2.629, 0.649, 5.301], [8.28, 9.408, 9.887], [5.304, 0.509, 11.882], [6.734, 9.429, 7.683], [9.28, 9.691, 7.498], [1.032, 0.646, 7.369], [7.673, 2.886, 10.598], [1.421, 3.196, 11.769], [4.115, 7.742, 12.975], [10.432, 10.447, 5.2], [4.257, 4.004, 6.113], [6.938, 8.644, 12.116], [7.193, 3.237, 13.229], [0.51, 2.52, 12.963], [1.816, 1.724, 9.576], [0.467, 5.274, 8.511], [0.418, 6.767, 14.744], [4.211, 9.85, 11.561], [1.439, 1.233, 13.191], [6.55, 6.152, 5.996], [5.804, 9.895, 23.857], [8.27, 8.476, 22.514], [3.255, 10.018, 23.97], [2.459, 6.911, 20.12], [2.892, 1.404, 18.944], [0.668, 1.39, 22.023], [0.878, 0.822, 18.854], [10.778, 10.046, 24.013], [10.106, 1.472, 23.66], [10.125, 9.526, 19.489], [5.817, 7.892, 21.738], [8.03, 3.39, 15.763], [9.873, 4.809, 23.527], [7.282, 2.853, 20.651], [5.708, 0.756, 18.8], [6.33, 8.491, 19.219], [7.005, 5.586, 16.428], [0.454, 4.933, 21.726], [3.366, 6.676, 23.898], [8.294, 4.624, 22.343], [4.413, 1.145, 20.265], [0.87, 3.135, 23.806], [8.739, 6.501, 23.988], [7.026, 10.08, 22.287], [3.102, 4.075, 17.158], [3.495, 4.884, 12.807], [5.773, 5.01, 21.866], [9.789, 5.253, 19.777], [5.834, 1.42, 22.051], [4.609, 8.047, 20.104], [4.509, 8.358, 23.408], [2.199, 3.131, 22.281], [6.505, 9.611, 17.499], [3.022, 8.385, 21.994], [1.911, 10.082, 22.364], [8.193, 0.483, 17.469], [4.561, 1.172, 23.661], [7.936, 1.535, 19.315], [8.565, 6.698, 20.848], [9.931, 8.151, 23.565], [0.679, 6.561, 23.869], [4.779, 9.916, 21.076], [3.1, 4.923, 22.053], [10.591, 8.286, 15.259], [6.087, 1.862, 24.669], [6.133, 4.353, 19.968], [0.571, 8.272, 21.989], [8.957, 3.081, 24.369], [7.235, 6.45, 22.47], [8.511, 8.369, 19.711], [8.345, 0.991, 22.939], [4.369, 3.364, 19.718], [4.629, 5.059, 23.562], [6.621, 4.703, 14.708], [7.786, 10.299, 20.377], [1.92, 9.956, 20.283], [4.887, 6.046, 19.482], [3.785, 3.136, 23.731], [0.92, 9.627, 17.441], [10.338, 5.745, 15.824], [8.247, 8.371, 17.717], [5.858, 6.888, 23.844], [3.039, 1.267, 22.139], [1.993, 6.586, 22.3], [9.472, 9.435, 16.552], [10.296, 7.01, 19.054], [6.317, 4.414, 24.348], [1.212, 4.625, 19.075], [3.096, 5.261, 18.818], [3.116, 8.877, 15.713], [1.339, 8.371, 19.125], [7.146, 2.929, 23.429], [0.796, 3.875, 16.584], [8.742, 7.12, 11.176], [7.601, 9.338, 15.46], [3.607, 8.918, 18.446], [6.667, 3.144, 18.08], [7.583, 6.262, 13.537], [1.596, 10.3, 14.933], [9.845, 1.861, 19.536], [7.722, 5.27, 19.057], [3.534, 6.273, 13.784], [6.19, 8.268, 14.122], [9.706, 0.405, 15.164], [7.818, 4.38, 17.396], [2.03, 6.445, 14.625], [4.503, 1.904, 11.966], [0.807, 3.434, 14.26], [5.218, 3.287, 15.091], [5.82, 0.632, 16.188], [7.591, 1.286, 14.93], [2.9, 6.786, 17.432], [3.438, 2.824, 13.567], [4.454, 2.212, 17.121], [9.483, 4.113, 17.973], [0.826, 1.751, 17.107]]}, "run_times": ["melt and quench of 2 cells with the learned potential PET-MAD, 64 runs (168 atoms): 3,576 to 6,918 s each on 4 vCPUs (AMD EPYC, Intel Xeon).", "r²SCAN relaxation, 127 runs (168 atoms): 183 to 1,219 s each on 16 vCPUs (AMD EPYC, Intel Xeon).", "HSE06 single point, 4 runs (168 atoms): 518 to 1,259 s each on 16 vCPUs (AMD EPYC, Intel Xeon)."]}